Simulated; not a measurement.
{"formula": "C13H18BrNO", "space_group": "P2_1", "property": "refractive index and optical absorption", "method": {"name": "r²SCAN+rVV10 by independent particles, moved to HSE06's gap, without excitons, local fields, phonons or spin–orbit coupling", "program": "dft", "known_error": "In our tests on three crystals of molecules or rare-gas atoms the refractive index was 6 to 9% too high, partly because their relaxed cells are denser than the measured ones."}, "notes": ["Local fields, which are strong in a molecule or a molecular ion, would lower the index most along its bonds, and can halve the birefringence, though they hardly changed a carbonate's.", "The onsets rest on HSE06's gap, which is too narrow in such crystals, and leave out excitons, which lower a real edge and so take back much of that error, or reverse it. In our two tests, that gap lay 0.3 and 0.4 eV above the measured edge of absorption.", "The remaining notes are on the crystal's structure and ground state.", "In a crystal of molecules, the gap in r²SCAN+rVV10 was typically 35 to 45% narrower than by G₀W₀ in our tests."], "values": {"refractive_index_at_long_wavelengths": 1.69, "electronic_permittivity": 2.87, "refractive_index_at_589_nm": 1.72, "refractive_index_at_589_nm_by_polarisation": {"along b": 1.66, "at 34° from a": 1.7, "at 41° from c": 1.8}, "birefringence_at_long_wavelengths": 0.129, "birefringence_at_589_nm": 0.144, "abbe_number": 35, "onset_of_direct_absorption_at_1_per_μm_eV": 5.1, "onset_above_band_gap_eV": 0.04, "onset_of_direct_absorption_at_10_per_μm_eV": 5.19, "direct_absorption_at_589_nm_per_μm": 0, "efficiency_of_an_ideal_solar_cell_0.5_μm_thick_by_direct_absorption_percent": 0.0}, "structure": {"cell": {"a": 8.826, "b": 7.134, "c": 9.756, "beta": 97.54}, "sites": [["C", "2a", 0.0221, 0, 0.3596], ["C", "2a", 0.0671, 0.1653, 0.2721], ["C", "2a", 0.0685, 0.7568, 0.8121], ["C", "2a", 0.0889, 0.3677, 0.7242], ["C", "2a", 0.0909, 0.7306, 0.9548], ["C", "2a", 0.1734, 0.8657, 0.7519], ["C", "2a", 0.2164, 0.4521, 0.2697], ["C", "2a", 0.2139, 0.8118, 0.037], ["C", "2a", 0.2967, 0.949, 0.8327], ["C", "2a", 0.301, 0.2241, 0.4315], ["C", "2a", 0.3153, 0.9206, 0.9747], ["C", "2a", 0.3385, 0.5509, 0.3689], ["C", "2a", 0.4084, 0.3923, 0.465], ["H", "2a", 0.0107, 0.6444, 1.0023], ["H", "2a", 0.0499, 0.3294, 0.8221], ["H", "2a", 0.0749, 0.4611, 0.4729], ["H", "2a", 0.0994, 0.2404, 0.6645], ["H", "2a", 0.128, 0.9215, 0.3939], ["H", "2a", 0.137, 0.1031, 0.1978], ["H", "2a", 0.1216, 0.5429, 0.2292], ["H", "2a", 0.1573, 0.8869, 0.6409], ["H", "2a", 0.2009, 0.4339, 0.7477], ["H", "2a", 0.2315, 0.7903, 0.1477], ["H", "2a", 0.2655, 0.3909, 0.1813], ["H", "2a", 0.2747, 0.1501, 0.5235], ["H", "2a", 0.285, 0.6554, 0.4285], ["H", "2a", 0.3517, 0.123, 0.3654], ["H", "2a", 0.3772, 0.0351, 0.7862], ["H", "2a", 0.4145, 0.433, 0.5735], ["H", "2a", 0.4223, 0.6224, 0.3147], ["H", "2a", 0.5241, 0.3569, 0.4458], ["O", "2a", 0.0399, 0.5698, 0.5241], ["N", "2a", 0.1608, 0.3043, 0.3557], ["Br", "2a", 0.4862, 0.0264, 0.0864]], "relaxed_in": "r²SCAN+rVV10", "starting_structure": "a measured one from the Crystallography Open Database"}, "ground_state": {"method": "r²SCAN+rVV10", "program": "dft", "energy_above_hull_meV_per_atom": 182, "magnetic_order": "none"}, "notes_on_the_results": {"notes": ["Every transition is moved up by 1.00 eV, which makes the least direct gap 5.10 eV, as in HSE06. The band gap in HSE06 is 5.06 eV, and without phonons nothing is absorbed between the two.", "The transition across r²SCAN+rVV10's least direct gap, at Γ, is weak: its Kane energy 2|p|²/m is 0.28 eV, as a mean over polarisations. That is summed over the 2 transitions within about 0.03 eV of the lowest. The first transition at that point whose mean Kane energy is 1 eV or more lies 0.54 eV higher. But absorption is strong just above that gap, so the transition across the least direct gap doesn't describe the edge.", "The polarisations' onsets lie close together: their spread, from where one reaches 1 per μm to where all do, is 0.03 eV.", "Up to 12 eV, the mean ε₂, smoothed by 0.1 eV, has 7 peaks, of which the lowest in energy and the most prominent are 4.0 at 5.7 eV, 3.4 at 6.4 eV, 2.4 at 9.7 eV and 2.5 at 10.9 eV.", "The remaining notes are on the crystal's structure and ground state.", "Its volume ends 8% smaller than in the measured structure from which it began. The calculation leaves out thermal and zero-point expansion."]}, "run_times": {"this_property": ["HSE06 single point with band energies (68 atoms, 12 k-points, bands at 7 k-points): 1.8 min on 16 vCPUs (Intel Xeon).", "r²SCAN+rVV10 single point with independent-particle optics (68 atoms, 36 k-points, 18-point k-mesh for the optics, 243 bands, k·p interpolation between the k-points): 79 s on 16 vCPUs (Intel Xeon).", "r²SCAN+rVV10 single point with independent-particle optics (68 atoms, 36 k-points, 1 k-point for the optics, 99 empty bands): 29 s on 16 vCPUs (AMD EPYC).", "Together these used 58 vCPU-minutes."]}}